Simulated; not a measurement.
{"property": "migration barrier of a dopant or an impurity", "host": "GeO2", "host_structure": "rutile", "guest": "Ag", "defect": "interstitial Ag", "charge": 1, "unpaired_electrons": 0, "choice_of_charge": "A rough first look in r²SCAN tried the charges +2, +1 and 0, and set aside 0, for which it had no lowest form that held its carriers. This one was taken as the lowest of the rest over part of the gap. It needn't be the stable one at a given Fermi level.", "definition": "The highest point of the lowest path that was found on which the guest can travel without end in at least one direction, counted from the defect's lowest form (a form is a relaxed local minimum), at a fixed charge and spin. As for diffusion in equilibrium, the path needn't pass through that form, though a guest that starts there has to get out of it first. The guest may take a host atom's site while that atom stays beside it (within 3.3 Å for the lowest form, unless the path has a lower one, and about 4.7 Å on the way, or 0.3 Å more in the larger cell). It leaves out the energy to form the defect, and any trapping at others.", "method": "Plane-wave PAW DFT in our DFT code, on the host's r²SCAN lattice, with the supercell fixed and all atoms free. Forms were relaxed from many starts and joined by climbing-image elastic bands, in r²SCAN at 420 eV, in 96 sites with one mean-value k-point. The search then went on from its low forms and hops in 288 sites with one mean-value k-point. In all it took 74 relaxations and 43 bands in r²SCAN. r²SCAN's barrier is from single points on the deciding structures, at 520 eV with 2×2×2 k-points. HSE06's adds to each of those the change from r²SCAN to HSE06 in the 96-site cell, where both relaxed the forms and the bands. HSE06 had no search of its own. The barrier has no spin polarisation. Single points at 420 eV, with the searches' k-points, then tested the lowest form and the highest saddle against r²SCAN's triplet and, if that lay under 2.5 eV above, against a start with opposite spins. Warnings about magnetism can come from those. A charged cell has a uniform background, and no correction, which would nearly cancel in a barrier. There is no zero-point, thermal, spin–orbit or added dispersion term.", "known_errors": "Against measured barriers of interstitials, r²SCAN missed 13 in covalent semiconductors, mostly silicon, by 0.11 eV on average (at worst 0.75 too low); 5 of H, Li and He in TiO₂, SnO₂ and In₂O₃ by 0.42 eV on average (at worst 1.15 too low); and 10 loosely measured ones, most in nitrides, by 0.43 eV on average (at worst 1.15 too low). HSE06 did about as well. None was of a halogen or in HfO₂, ZrO₂ or Al₂O₃, and a measured barrier can include trapping or be along a harder direction. The search can miss a lower form or path. A second one, with other random starts and twice the effort, moved 3 of 97 barriers by over 0.1 eV. VASP, on the same structures, came within 0.02 eV of 18 r²SCAN barriers of closed-shell defects in hosts with a gap, on average, and 0.11 at worst.", "migration_barrier_eV": {"r2SCAN": 0.16, "HSE06": 0.17}, "r2SCAN_barrier_is_for_travel": "along [0 0 1]", "directions": {"about": "These are r²SCAN's as relaxed, and those by extent count from form A. Directions and planes are in the conventional cell, and stand for their equivalents, which together may span more dimensions than one path does. All but the lowest had a lighter search, and so are upper bounds.", "r2SCAN_barriers_by_extent_of_travel_eV": {"along [0 0 1]": 0.17, "in all three dimensions": 1.57}}, "path": {"about": "Structures and energies here are r²SCAN's as relaxed, before the final single points, and energies count from form A. A letter stands for all of a form's copies by symmetry, and a hop may be taken either way. Up to five of the lowest forms are listed, with those on the path. Other atoms than those named may lie well off their sites.", "forms": {"A": {"r2SCAN_energy_eV": 0.0, "is": "Ag between the sites. Nearest to the guest are 4 O at 2.11 to 2.13 Å, 4 Ge at 2.52 to 2.60 Å and 2 O at 2.63 Å."}, "B": {"r2SCAN_energy_eV": 0.14, "is": "Ag between the sites. Nearest to the guest are 3 O at 2.00 to 2.05 Å, 1 O at 2.25 Å and 1 Ge at 2.35 Å."}}, "hops": [{"hop": 1, "between": ["A", "A"], "largest_moves": "Ag by 1.4 Å", "r2SCAN_energies_along_it_eV": [0.0, 0.0, 0.17, 0.0, 0.0], "is_the_highest": true}], "a_sequence_of_hops_that_repeats": [1], "at_the_highest_saddle": "Nearest to the guest are 6 O at 1.99 to 2.33 Å and 1 Ge at 2.34 Å."}, "r2SCAN_as_relaxed_by_sites_in_the_supercell_eV": {"96": 0.23, "288": 0.17, "96, for the larger cell's form and saddle": 0.23}, "structures": {"about": "The cells are the host's r²SCAN ones. The atoms are those within 4.5 Å of the guest, in Å from it, as r²SCAN relaxed them. The saddle needn't lie beside the lowest form.", "space_group": "P4_2/mnm (136)", "conventional_cell_ang": [[4.41, 0.0, 0.0], [0.0, 4.41, 0.0], [0.0, 0.0, 2.87]], "supercell_ang": [[8.821, 8.821, 8.609], [8.821, -8.821, -8.609], [-8.821, 8.821, -8.609]], "lowest_form": ["Ag 0.00 0.00 0.00", "O 1.07 1.64 -0.78", "O -1.70 0.99 0.77", "O -1.04 -1.70 -0.75", "O 1.64 -1.12 0.77", "Ge 0.08 2.41 0.73", "Ge 2.44 -0.13 -0.73", "Ge -2.47 0.02 -0.72", "Ge -0.07 -2.49 0.73", "O 0.86 1.32 2.10", "O -1.38 0.81 -2.09", "O 1.36 -0.91 -2.10", "O -0.86 -1.42 2.10", "Ge 0.02 2.24 -2.16", "Ge 2.28 -0.09 2.16", "Ge -2.30 -0.03 2.16", "Ge -0.03 -2.34 -2.15", "O -0.88 3.06 -0.71", "O 3.10 0.81 0.72", "O -3.13 -0.93 0.72", "O 0.86 -3.18 -0.71", "O -0.84 3.06 2.16", "O 3.12 0.78 -2.16", "O 0.85 1.31 -3.56", "O -1.37 0.81 3.56", "O -3.13 -0.89 -2.16", "O 1.35 -0.91 3.57", "O -0.87 -1.41 -3.56", "O 0.82 -3.18 2.17", "O 1.39 3.64 0.73", "O -3.69 1.34 -0.73", "O 3.66 -1.45 -0.73", "O -1.40 -3.72 0.73", "Ge 0.00 2.14 3.57", "Ge 2.19 -0.06 -3.57", "Ge -2.20 -0.04 -3.56", "Ge -0.02 -2.25 3.57", "O 1.34 3.61 -2.17", "O -3.67 1.29 2.18", "O 3.64 -1.40 2.17", "O -1.36 -3.70 -2.17"], "highest_saddle": ["Ag 0.00 0.00 0.00", "O -0.85 1.79 0.00", "O 1.19 -1.73 0.00", "O -1.30 -1.16 -1.48", "O -1.30 -1.16 1.48", "O 1.67 0.81 -1.41", "O 1.67 0.81 1.41", "Ge -2.32 -0.27 0.00", "Ge 2.66 -0.04 0.00", "Ge 0.19 2.32 1.45", "Ge 0.19 2.32 -1.45", "Ge 0.22 -2.48 1.45", "Ge 0.22 -2.48 -1.45", "O -0.64 1.26 -2.80", "O -0.64 1.26 2.80", "O 1.14 3.05 0.00", "O -2.88 0.71 -1.43", "O -2.88 0.71 1.43", "O -0.66 -3.26 0.00", "O 1.05 -1.47 -2.82", "O 1.05 -1.47 2.82", "Ge -2.00 -0.14 -2.87", "Ge -2.00 -0.14 2.87", "O 3.32 -0.97 -1.43", "O 3.32 -0.97 1.43", "Ge 2.42 -0.10 2.85", "Ge 2.42 -0.10 -2.85", "O -3.49 -1.56 0.00", "O -1.13 3.62 -1.48", "O -1.13 3.62 1.48", "O 3.87 1.30 0.00", "O 1.08 2.99 2.88", "O 1.08 2.99 -2.88", "O 1.58 -3.75 1.45", "O 1.58 -3.75 -1.45", "O -0.63 -3.24 -2.89", "O -0.63 -3.24 2.89", "O -3.34 2.98 0.00"]}, "warnings_in_any_run_including_those_set_aside": {"cutoff_below_recommended": "The cutoff of 420 eV is below the recommended 500 eV.", "changed_orbitals": "An atom's p, d or f electrons moved to other orbitals or atoms between two SCF runs.", "neb_end_point": "The last end point is at least 0.264 eV higher than another geometry on the same side of the energy maximum, so the barrier from this end point is underestimated.", "lost_moment": "An atom or the cell lost its initial magnetic moment."}, "run_times": ["a first look at one charge, with several r²SCAN relaxations side by side, in our DFT code (97 atoms): 348 s on 16 vCPUs (AMD EPYC).", "a stretch of the search, which is many r²SCAN relaxations and elastic bands, in our DFT code, 2 runs (97 to 289 atoms): 4,192 to 4,988 s each on 16 vCPUs (AMD EPYC).", "r²SCAN single point, in our DFT code, 2 runs (97 atoms): 20 to 21 s each on 16 vCPUs (AMD EPYC).", "r²SCAN single point, at the higher cutoff and on the finer mesh, in our DFT code, 4 runs (289 atoms): 372 to 463 s each on 16 vCPUs (AMD EPYC).", "relaxations in r²SCAN and then in HSE06, in our DFT code, 2 runs (97 atoms): 87 to 88 s each on 16 vCPUs (AMD EPYC).", "elastic bands in r²SCAN and then in HSE06, with their ends' relaxations, in our DFT code, 2 runs (97 atoms): 405 to 492 s each on 16 vCPUs (AMD EPYC).", "HSE06 single point, in our DFT code (97 atoms): 61 s on 16 vCPUs (AMD EPYC).", "r²SCAN single points that test a closed shell against spin-polarised states, in our DFT code (289 atoms): 578 s on 16 vCPUs (AMD EPYC).", "r²SCAN and HSE06 single points that test a closed shell against spin-polarised states, in our DFT code, 2 runs (97 atoms): 195 to 217 s each on 16 vCPUs (AMD EPYC)."]}